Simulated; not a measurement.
{"material": "amorphous SiO₂/largely crystalline HfO₂ with an oxide layer of 50% Na and 50% Ti", "family": "dipole layers between amorphous silica and largely crystalline hafnia", "design": {"dopant": "Ti", "codopant": "Na", "share": 50}, "added_cations_1e14_per_cm2": {"Na": 3.63, "Ti": 3.63}, "method": "Learned potentials made this structure. NEP89 quenched the two films, and PET-MAD relaxed them, and then, with every mass set to 25 u, melted the middle of the stack at 5000 K, held it at 3200 K for 4.5 ps, cooled it to 1400 K in 9 ps and then to 100 K, and relaxed it. r²SCAN at 500 eV (PAW, Γ point, dipole correction) then relaxed it for up to 12 steps, towards 0.12 eV/Å. Atoms tagged 0 stayed where the potentials put them, and those tagged 2 moved as one body. The undoped stacks' and crystalline oxides' values were calculated beforehand in the DFT code, with the same PAW files. A threshold shift is the vacuum step of a blank, which is the same stack with a layer of HfO₂, less this stack's.", "check_against_measurements": "This method missed its check: for six elements, differences between mean shifts were 0.32 V off, where 0.25 was allowed and predicting no change gives 0.44. That supports a large change's direction, and not its size. The other quantities are unchecked. No measured shift was compared for Na. Measured with Ti alone, in other stacks: about +0.25 V for 1 nm of its oxide (Maeng et al., Applied Physics Letters 96, 082905, 2010).", "limits": "There is no silicon channel, gate metal or fixed charge, and the layer was put at the interface by hand. The potentials have no explicit long-range electrostatics. PET-MAD's energies favour large dipoles more than r²SCAN's do, so it probably exaggerates differences between layers. The slab's free faces can set its gap. The melt's height is fixed by an assumed volume for each oxide, which the added thickness mostly repeats.", "note": "This is one small glass. Its step scatters from glass to glass by 0.6 to 1.2 V, depending on the layer, so only the mean of many is a prediction. A state's shares are as the DFT code divides it among the atoms, and another division would give other shares.", "zero_of_the_shifts": "The blank only adds HfO₂ to HfO₂, which should shift nothing, yet its vacuum step lies 0.26 ± 0.05 V from that of the stack with no layer, for an unknown cause. So the zero of these shifts is unsure by about that much, and those from the blank were mostly more negative than the measured ones.", "threshold_shift_of_all_cells_V": {"mean": -0.97, "standard_error": 0.075, "cells": 127, "mean_from_the_stack_with_no_layer": -0.704}, "r2SCAN": {"vacuum_step_hafnia_less_silica_eV": -1.027, "slab_gap_eV": 3.862, "highest_filled_state_shares": {"O": 0.93, "Si": 0.0, "Hf": 0.06, "Na": 0.0, "Ti": 0.0}, "lowest_empty_state_shares": {"O": 0.23, "Si": 0.01, "Hf": 0.05, "Na": 0.0, "Ti": 0.71}, "threshold_shift_V": -0.343, "largest_force_left_eV_per_angstrom": 0.098, "dopants": {"Na": {"effective_coordination_number": 4.5, "oxygen_bond_angstrom": 2.431, "share_of_its_oxygens_on_Si": 0.53, "share_of_its_oxygens_on_Hf": 0.53}, "Ti": {"effective_coordination_number": 4.0, "oxygen_bond_angstrom": 1.847, "share_of_its_oxygens_on_Si": 0.31, "share_of_its_oxygens_on_Hf": 0.69}}, "Si_O_Si_bridges": 46, "oxygens_on_one_Si": 6, "O_O_bonds": 0}, "structure_from_the_learned_potentials": {"cell_angstrom": [10.5, 10.5, 28.0], "elements": "O O Si O O O O Si Si O O Si O O O Si O O Si Si Si O O Si O O O Si O O Si Si O O O O O Si Si O O O Si Si O O Si O O Si O O O O O O O O O Si O Si Si O O O O Si Si O O Si Hf O O O Hf Hf O O O Hf O Hf O Hf Hf O O Hf Hf O O O O Hf O O O O Hf Hf O Hf Hf O O O O O O O O O Hf Hf Hf Hf O O O O O Hf O O Hf O O O O Hf O O O Hf Hf O O O Hf O O O O O Na O O Ti Na O O Na Na O Ti O Ti Ti O O", "tags": "100010111010110001101101111100110011101101010001000101011110010100001000112212121111212222222122211212122112112211121222122111111112122211221221111111111111111111", "positions_angstrom": [[9.67, 2.612, 10.615], [0.514, 7.755, 7.814], [7.578, 5.099, 5.853], [5.448, 2.96, 7.207], [10.022, 0.004, 10.923], [6.96, 9.418, 5.635], [8.545, 7.865, 10.779], [9.101, 3.541, 11.879], [2.568, 0.613, 9.236], [1.35, 4.02, 5.268], [2.157, 5.202, 12.141], [0.034, 3.964, 6.253], [1.196, 1.44, 9.412], [3.269, 0.532, 13.041], [3.249, 5.728, 5.498], [6.077, 6.374, 8.106], [7.47, 6.648, 5.279], [9.664, 6.14, 9.26], [10.123, 1.242, 9.873], [3.808, 7.034, 6.263], [5.517, 3.062, 10.745], [6.651, 2.221, 9.92], [5.039, 7.69, 5.434], [8.771, 9.391, 11.416], [1.91, 7.8, 11.611], [7.746, 10.237, 10.348], [5.005, 1.971, 11.898], [5.549, 6.036, 11.13], [6.71, 7.757, 7.539], [0.316, 5.029, 7.444], [6.614, 0.582, 9.61], [4.309, 0.362, 11.699], [4.504, 6.445, 7.636], [2.979, 3.756, 7.339], [7.883, 2.723, 12.579], [2.926, 0.123, 10.733], [8.46, 4.934, 11.224], [4.164, 3.02, 8.164], [9.135, 6.35, 10.751], [10.098, 8.927, 12.624], [4.05, 3.232, 5.016], [1.812, 6.114, 9.501], [5.555, 2.891, 5.6], [0.547, 7.647, 12.536], [9.461, 0.794, 8.446], [3.743, 1.508, 8.572], [9.966, 0.881, 6.917], [5.215, 0.06, 10.215], [0.534, 10.145, 6.604], [2.902, 4.169, 5.748], [2.411, 9.718, 8.344], [6.256, 6.288, 9.684], [6.595, 4.036, 5.088], [5.757, 4.476, 11.537], [0.008, 2.388, 6.64], [7.675, 9.374, 12.73], [6.177, 7.107, 12.158], [4.017, 6.505, 10.825], [10.338, 6.402, 11.808], [0.559, 6.25, 8.455], [9.084, 4.483, 5.687], [6.256, 8.581, 12.891], [1.488, 8.949, 7.258], [4.475, 3.66, 9.612], [8.576, 0.774, 6.107], [6.12, 1.372, 5.425], [6.996, 5.216, 7.388], [7.029, 0.372, 6.361], [2.408, 6.314, 11.036], [2.605, 8.134, 6.372], [6.599, 0.377, 7.986], [6.583, 7.89, 5.915], [1.778, 9.288, 17.496], [3.067, 5.526, 19.166], [6.567, 5.529, 22.976], [1.648, 0.281, 21.17], [4.592, 3.843, 18.766], [2.759, 9.028, 21.452], [6.098, 4.159, 14.309], [9.425, 3.779, 20.972], [3.993, 5.973, 14.887], [2.004, 1.996, 17.517], [8.249, 0.4, 17.265], [9.423, 3.973, 18.873], [4.124, 2.031, 22.94], [9.378, 7.289, 18.821], [0.172, 0.277, 22.557], [4.178, 0.281, 20.976], [9.373, 2.03, 22.932], [2.762, 2.03, 21.461], [8.009, 5.528, 21.448], [9.372, 5.533, 22.928], [6.568, 9.024, 22.977], [10.304, 3.835, 12.967], [1.316, 2.029, 22.984], [5.423, 0.275, 22.561], [4.175, 3.778, 20.977], [0.209, 5.695, 18.906], [0.203, 8.816, 18.709], [6.894, 3.776, 21.169], [1.676, 5.243, 17.645], [5.422, 7.276, 22.555], [8.263, 8.952, 19.36], [5.423, 3.777, 22.562], [8.01, 2.027, 21.454], [8.235, 5.593, 19.329], [0.89, 6.984, 13.972], [1.645, 3.779, 21.171], [5.59, 5.525, 19.079], [3.117, 2.088, 19.295], [9.422, 7.277, 20.965], [6.895, 0.277, 21.167], [3.027, 8.953, 19.189], [6.007, 8.289, 14.468], [7.247, 2.181, 17.239], [0.17, 3.778, 22.56], [3.422, 0.524, 14.971], [2.759, 5.53, 21.454], [1.314, 5.531, 22.978], [9.426, 0.282, 20.97], [1.841, 1.424, 15.596], [4.173, 7.276, 20.971], [6.567, 2.025, 22.981], [4.577, 0.199, 18.97], [8.389, 3.756, 17.229], [8.536, 2.053, 19.268], [9.385, 0.072, 18.815], [1.781, 7.234, 17.122], [7.377, 1.804, 15.223], [5.079, 7.23, 17.001], [0.865, 5.27, 15.724], [0.17, 7.278, 22.552], [5.606, 9.056, 19.001], [1.642, 7.279, 21.16], [4.125, 9.026, 22.927], [8.009, 9.027, 21.446], [4.337, 4.016, 15.309], [9.283, 7.065, 16.784], [6.893, 7.278, 21.159], [1.316, 9.025, 22.977], [4.657, 7.29, 18.953], [9.374, 9.029, 22.922], [4.123, 5.531, 22.932], [0.675, 3.406, 18.002], [0.742, 0.583, 18.076], [3.157, 3.804, 17.139], [7.034, 5.623, 17.071], [3.327, 9.022, 15.483], [5.038, 9.517, 12.387], [1.252, 4.771, 13.774], [8.61, 10.067, 15.144], [5.641, 3.741, 16.968], [0.5, 9.049, 15.875], [4.105, 8.59, 9.761], [1.178, 0.231, 12.41], [3.415, 0.338, 17.307], [6.518, 2.531, 13.852], [5.72, 1.859, 18.667], [0.348, 7.249, 15.817], [4.523, 7.618, 15.37], [4.786, 1.982, 14.844], [2.55, 3.728, 14.295]]}, "structure_after_r2SCAN": {"cell_angstrom": [10.5, 10.5, 28.0], "elements": "O O Si O O O O Si Si O O Si O O O Si O O Si Si Si O O Si O O O Si O O Si Si O O O O O Si Si O O O Si Si O O Si O O Si O O O O O O O O O Si O Si Si O O O O Si Si O O Si Hf O O O Hf Hf O O O Hf O Hf O Hf Hf O O Hf Hf O O O O Hf O O O O Hf Hf O Hf Hf O O O O O O O O O Hf Hf Hf Hf O O O O O Hf O O Hf O O O O Hf O O O Hf Hf O O O Hf O O O O O Na O O Ti Na O O Na Na O Ti O Ti Ti O O", "tags": "100010111010110001101101111100110011101101010001000101011110010100001000112212121111212222222122211212122112112211121222122111111112122211221221111111111111111111", "positions_angstrom": [[9.711, 2.64, 10.562], [0.514, 7.755, 7.814], [7.578, 5.099, 5.853], [5.448, 2.96, 7.207], [10.03, 0.022, 10.928], [6.96, 9.418, 5.635], [8.568, 7.863, 10.759], [9.158, 3.534, 11.852], [2.579, 0.605, 9.232], [1.35, 4.02, 5.268], [2.203, 5.137, 12.07], [0.034, 3.964, 6.253], [1.207, 1.426, 9.401], [3.339, 0.435, 13.009], [3.249, 5.728, 5.498], [6.077, 6.374, 8.106], [7.47, 6.648, 5.279], [9.652, 6.132, 9.231], [10.139, 1.247, 9.862], [3.808, 7.034, 6.263], [5.532, 3.042, 10.729], [6.672, 2.213, 9.907], [5.039, 7.69, 5.434], [8.807, 9.382, 11.405], [1.996, 7.768, 11.597], [7.756, 10.233, 10.362], [5.013, 1.94, 11.858], [5.589, 6.004, 11.115], [6.71, 7.757, 7.539], [0.316, 5.029, 7.444], [6.638, 0.574, 9.604], [4.352, 0.327, 11.656], [4.504, 6.445, 7.636], [2.979, 3.756, 7.339], [7.96, 2.666, 12.52], [2.95, 0.101, 10.716], [8.495, 4.937, 11.244], [4.164, 3.02, 8.164], [9.154, 6.345, 10.731], [10.164, 8.898, 12.593], [4.05, 3.232, 5.016], [1.833, 6.119, 9.473], [5.555, 2.891, 5.6], [0.615, 7.617, 12.49], [9.461, 0.794, 8.446], [3.743, 1.508, 8.572], [9.966, 0.881, 6.917], [5.228, 0.046, 10.174], [0.534, 10.145, 6.604], [2.902, 4.169, 5.748], [2.411, 9.718, 8.344], [6.295, 6.264, 9.673], [6.595, 4.036, 5.088], [5.791, 4.447, 11.524], [0.008, 2.388, 6.64], [7.736, 9.333, 12.736], [6.236, 7.062, 12.144], [4.062, 6.472, 10.798], [10.414, 6.404, 11.711], [0.559, 6.25, 8.455], [9.084, 4.483, 5.687], [6.31, 8.54, 12.863], [1.488, 8.949, 7.258], [4.488, 3.657, 9.608], [8.576, 0.774, 6.107], [6.12, 1.372, 5.425], [6.996, 5.216, 7.388], [7.029, 0.372, 6.361], [2.452, 6.279, 11.0], [2.605, 8.134, 6.372], [6.599, 0.377, 7.986], [6.583, 7.89, 5.915], [1.944, 9.152, 17.398], [3.248, 5.396, 19.069], [6.764, 5.394, 22.874], [1.845, 0.146, 21.068], [4.774, 3.717, 18.659], [2.956, 8.893, 21.35], [6.22, 4.05, 14.252], [9.622, 3.645, 20.87], [4.037, 5.851, 14.702], [2.164, 1.87, 17.447], [8.453, 0.283, 17.157], [9.596, 3.845, 18.771], [4.322, 1.896, 22.838], [9.53, 7.161, 18.726], [0.37, 0.143, 22.455], [4.375, 0.147, 20.874], [9.571, 1.896, 22.829], [2.959, 1.896, 21.359], [8.206, 5.394, 21.346], [9.569, 5.399, 22.825], [6.766, 8.889, 22.874], [10.367, 3.804, 12.928], [1.513, 1.894, 22.882], [5.621, 0.141, 22.459], [4.373, 3.643, 20.875], [0.374, 5.576, 18.803], [0.366, 8.672, 18.604], [7.092, 3.642, 21.067], [1.843, 5.13, 17.563], [5.62, 7.141, 22.452], [8.436, 8.827, 19.26], [5.62, 3.642, 22.46], [8.208, 1.893, 21.352], [8.41, 5.459, 19.23], [0.946, 6.902, 13.902], [1.843, 3.644, 21.069], [5.779, 5.394, 18.981], [3.3, 1.957, 19.194], [9.62, 7.143, 20.863], [7.092, 0.143, 21.065], [3.209, 8.836, 19.092], [6.031, 8.246, 14.434], [7.428, 2.047, 17.159], [0.368, 3.644, 22.458], [3.55, 0.397, 14.923], [2.956, 5.396, 21.352], [1.512, 5.397, 22.876], [9.624, 0.148, 20.867], [1.966, 1.277, 15.53], [4.37, 7.142, 20.868], [6.765, 1.89, 22.878], [4.756, 0.058, 18.863], [8.569, 3.62, 17.124], [8.708, 1.923, 19.168], [9.567, -0.064, 18.717], [1.92, 7.109, 17.025], [7.5, 1.666, 15.147], [5.104, 7.01, 16.882], [1.022, 5.16, 15.642], [0.367, 7.144, 22.45], [5.785, 8.916, 18.829], [1.839, 7.144, 21.058], [4.322, 8.892, 22.825], [8.206, 8.893, 21.344], [4.44, 3.905, 15.216], [9.398, 6.924, 16.691], [7.09, 7.143, 21.057], [1.514, 8.891, 22.874], [4.845, 7.148, 18.855], [9.572, 8.895, 22.82], [4.321, 5.397, 22.83], [0.853, 3.29, 17.924], [0.934, 0.452, 18.032], [3.312, 3.683, 17.034], [7.221, 5.482, 16.888], [3.366, 8.879, 15.427], [5.12, 9.478, 12.315], [1.371, 4.67, 13.723], [8.837, 9.978, 15.04], [5.791, 3.61, 16.87], [0.597, 8.938, 15.827], [4.097, 8.58, 9.795], [1.212, 0.276, 12.419], [3.602, 0.22, 17.195], [6.626, 2.416, 13.801], [5.899, 1.716, 18.572], [0.461, 7.134, 15.744], [4.555, 7.474, 15.269], [4.888, 1.883, 14.767], [2.657, 3.584, 14.184]]}, "run_times": ["melt and quench of 2 cells with the learned potential PET-MAD, 64 runs (162 atoms): 1,758 to 5,861 s each on 4 vCPUs (AMD EPYC, Intel Xeon).", "r²SCAN relaxation, 127 runs (162 atoms): 90 to 885 s each on 16 vCPUs (AMD EPYC, Intel Xeon).", "HSE06 single point, 4 runs (162 atoms): 445 to 780 s each on 16 vCPUs (AMD EPYC, Intel Xeon)."]}